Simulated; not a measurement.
{"formula": "MnTa2Se5", "space_group": "Cmcm", "property": "magnetic ordering temperature, exchange couplings and magnons", "method": {"name": "r²SCAN linear response, with a classical Monte Carlo", "program": "The DFT code and UppASD 6.0.2"}, "notes": ["These values belong to the calculated collinear order, which may well not be the real one, and another order would have others.", "The spins are turned slightly, with all the electrons free to relax, and the energy is mapped on E = −Σ J e·e over pairs of unit vectors, so a positive J favours parallel spins.", "The model leaves out anisotropy, which can hold a collinear order against a small gain.", "The Curie–Weiss temperature is much rougher than an ordering temperature, and can have the wrong sign where couplings compete.", "A coupling's neighbours are the number of such pairs that an atom of its first site has, on average.", "The values leave out spin–orbit coupling.", "The remaining notes are on the crystal's structure and ground state.", "Without a U, r²SCAN+rVV10 can turn an insulating sulfide or selenide with moments into a metal, as r²SCAN did GaV₄S₈ in our tests, though most such metals had no gap in HSE06 either.", "r²SCAN+rVV10 can give a metal moments that are too large, or that the real one lacks, and can choose the wrong order."], "caution": "Some of these results are doubtful; see the notes after them.", "values": {"curie_temperature_K": null, "mean_field_temperature_K": null, "curie_weiss_temperature_K": 275, "model_keeps_the_order": false, "magnon_bandwidth_meV": null, "mean_spins_with_what_they_induce_μB": {"Mn": 3.17}, "chief_couplings": [{"pair": "Mn–Mn", "distance_Å": 3.57, "neighbours": 2, "J_meV": -19.0}, {"pair": "Mn–Mn", "distance_Å": 7.13, "neighbours": 2, "J_meV": 2.6}, {"pair": "Mn–Mn", "distance_Å": 8.22, "neighbours": 4, "J_meV": 8.2}, {"pair": "Mn–Mn", "distance_Å": 9.09, "neighbours": 2, "J_meV": 1.1}, {"pair": "Mn–Mn", "distance_Å": 9.64, "neighbours": 4, "J_meV": 16.5}, {"pair": "Mn–Mn", "distance_Å": 10.7, "neighbours": 2, "J_meV": -1.8}, {"pair": "Mn–Mn", "distance_Å": 15.55, "neighbours": 2, "J_meV": 2.9}]}, "structure": {"cell": {"a": 3.566, "b": 13.36, "c": 15.554}, "sites": [["Mn", "4c", 0, 0.1763, 0.25], ["Ta", "8f", 0, 0.2835, 0.5894], ["Se", "4c", 0, 0.8015, 0.25], ["Se", "8f", 0, 0.0784, 0.1219], ["Se", "8f", 0, 0.3549, 0.0629]], "relaxed_in": "r²SCAN+rVV10", "starting_structure": "a calculated one from the Open Quantum Materials Database"}, "ground_state": {"method": "r²SCAN+rVV10", "program": "dft", "energy_above_hull_meV_per_atom": 117, "magnetic_order": "ferrimagnetic"}, "notes_on_the_results": {"notes": ["In this calculation it is a metal. The moment on Ta (0.36 μB) counts as induced, and not as a spin. Induced moments are by Hirshfeld's partitioning.", "All of one atom's couplings add up to: Mn +71.2 meV. The model fades them out between 12 and 24 Å, and each sum is of the faded ones, though the chief couplings are given whole.", "Cooled in UppASD, the model ends in a spiral or canted state, 6.0 meV per spin below this order. That gain is 14.5% of the cooled state's energy. In that state the Mn–Mn pairs at 3.57 Å that are parallel in this order have a mean cosine of −0.81, and the Mn–Mn pairs at 8.22 Å that are parallel in this order have a mean cosine of −0.31.", "In a classical Monte Carlo (UppASD) the cooled state orders at 171 K, against 322 K in mean field. Since that state isn't the collinear order that was calculated, neither of its temperatures is given as a value. Couplings from small turns may not hold so far from the calculated order, so they suggest only that turning some spins would lower it. In one direction its order has next to no stiffness, since its layers or chains are hardly coupled or since couplings cancel, and a lone layer or chain of such spins never quite orders. So the Monte Carlo's figure is only an estimate: the temperature at which the order spreads across the finite sample that was simulated, or across one of its layers. Whether and where the real crystal orders would depend on its anisotropy and on quantum fluctuations, which are left out.", "The response is on a k-mesh of 324 points, with a smearing of 0.1 eV.", "A metal's distant couplings converge slowly. In our test on 142 metals of up to 16 atoms, by the force theorem, a k-mesh 1.5 times as fine, with the couplings faded out by 36 Å, changed the mean-field temperature by a median 1%. It changed those stiffnesses and magnon speeds that we would give as values by a median 3%, and one in ten by over 14%, and it reversed the order's stability against small turns in 9 of the metals.", "The remaining notes are on the crystal's structure and ground state.", "The crystal's relaxation moved far from the starting structure."]}, "run_times": {"this_property": ["r²SCAN single point (16 atoms, 48 k-points, spin-polarised, light settings): 44 s on 4 vCPUs (Intel Xeon).", "r²SCAN single point with exchange couplings (16 atoms, 324 k-points, spin-polarised): 11 min on 16 vCPUs (Intel Xeon).", "UppASD, classical Heisenberg Monte Carlo temperature scan with the model's ground state (2 spins and 306 couplings per cell, supercells of some thousands of spins): 7.0 min on 2 vCPUs (AMD EPYC).", "Together these used 3.2 vCPU-hours."]}}